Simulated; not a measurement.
{"formula": "Mg6Cu7", "space_group": "R-3m", "property": "plasma frequency and Fermi velocity", "method": {"name": "r²SCAN", "program": "The DFT code and BoltzTraP2 26.3.1", "known_error": "In our tests on 28 metals, its plasma frequencies missed the measured ones by 13% in the median and were mostly too high, most of all in the magnets Fe and FeSn, at 1.7 and 2.6 times the measured."}, "notes": ["BoltzTraP2 interpolated the bands from 826 irreducible k-points. The sums over the Fermi surface are at 300 K, without spin–orbit coupling. The plasma frequency is Drude's, unscreened. All electrons are taken to have one mean free path λ, which isn't calculated. Correlations that make electrons heavier are left out."], "values": {"plasma_frequency_eV": 6.19, "rms_fermi_velocity_1e5_m_per_s": 7.75, "resistivity_times_mean_free_path_1e-16_ohm_m2": 10.8, "lowest_plasma_frequency_eV": 5.58, "highest_plasma_frequency_eV": 6.47, "resistivity_times_mean_free_path_along_best_axis_1e-16_ohm_m2": 9.88, "resistivity_times_mean_free_path_along_worst_axis_1e-16_ohm_m2": 13.0}, "structure": {"cell": {"a": 5.005, "c": 27.159}, "sites": [["Mg", "6c", 0, 0, 0.1674], ["Mg", "6c", 0, 0, 0.3455], ["Mg", "6c", 0, 0, 0.4484], ["Cu", "3a", 0, 0, 0], ["Cu", "18h", 0.1662, 0.8338, 0.7418]], "relaxed_in": "r²SCAN", "starting_structure": "a calculated one from the Alexandria database"}, "ground_state": {"method": "r²SCAN", "program": "dft", "energy_above_hull_meV_per_atom": 16, "magnetic_order": "none"}, "notes_on_the_results": {"notes": ["The plasma frequency is 6.47 eV in the ab plane and 5.58 along c, with a root mean square of 6.19. On their own k-mesh, these sums have 0.37 states per eV and atom at the Fermi level.", "The resistivity times λ is 9.88 × 10⁻¹⁶ Ω m² in the ab plane and 13.0 along c, with a harmonic mean of 10.8."]}, "run_times": {"this_property": ["r²SCAN single point with band energies (13 atoms, 256 k-points, bands at 50 k-points): 22 s on 4 vCPUs (AMD EPYC).", "r²SCAN single point with band energies, 6 runs (13 atoms, 256 k-points): from 12 s (bands at 290 k-points) to 30 s (bands at 826 k-points) on 16 vCPUs (AMD EPYC), summing to 2.1 min.", "BoltzTraP2, band interpolation and Boltzmann transport, 4 runs (13 atoms, 8 bands): from 11 s (50 irreducible k-points) to 17 s (826 irreducible k-points) on 4 vCPUs (Intel Xeon), summing to 54 s.", "Together these used 39 vCPU-minutes."]}}